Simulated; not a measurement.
{"formula": "Co4SnSe8", "space_group": "F-43m", "property": "lattice thermal conductivity", "of": {"temperature_K": 600}, "method": {"name": "the phonons' Boltzmann equation with three-phonon, four-phonon and isotope scattering, and wave-like tunnelling between branches, on forces from r²SCAN", "program": "The DFT code, phono3py 4.13 and FourPhonon 1.3, with our own scripts for the force constants", "known_error": "In our test of r²SCAN near 300 K on 44 crystals that are bonded in three dimensions, it lay typically 13% above single crystals' measured values and 50% above polycrystals', and one in ten was off by a factor of 2."}, "notes": ["The crystal is taken as perfectly ordered, and any mixing of its elements on one kind of site, as in a solid solution, would usually lower the conductivity, and greatly if their masses differ widely.", "The conductivity is a mean over directions, for the perfect lattice as it is at 0 K, whether or not that survives to this temperature.", "The force constants were fitted to the forces in 60 randomly displaced supercells, with Born charges found by perturbation theory with r²SCAN.", "The strongest bonds set the cubic forces' share, which says little of a loosely held atom.", "The carriers' medians are weighted by the heat that each mode carries, and that of the free path needn't be the product of the other two. These medians follow whichever modes still carry the heat, so more scattering can raise them.", "Branches are counted from the lowest at each wavevector.", "The phonons' mesh has 729 wavevectors, and a listed mode's share of the heat is that of all its equivalent wavevectors together. The modes nearest Γ also stand for the longer waves that the mesh misses, so their shares, and those of the lowest frequencies, depend on the mesh.", "Tunnelling between branches is in the conductivity, and is left out of the shares of the heat and of the medians.", "An element's sites are numbered in the order in which the structure lists them.", "Wavevectors q are in the reciprocal axes of the conventional cell.", "The values leave out spin–orbit coupling.", "The remaining notes are on the crystal's structure and ground state.", "With spin–orbit coupling a gap in r²SCAN is usually too narrow, so it needn't be nearer the real one than the gap without."], "structure": {"cell": {"a": 10.283}, "sites": [["Co", "16e", 0.3809, 0.3809, 0.3809], ["Sn", "4a", 0, 0, 0], ["Se", "16e", 0.1432, 0.1432, 0.1432], ["Se", "16e", 0.6081, 0.6081, 0.6081]], "relaxed_in": "r²SCAN", "starting_structure": "a calculated one from the Alexandria database"}, "values": {"conductivity_W_per_m_K": 3.5, "isotopically_pure_conductivity_W_per_m_K": 3.6, "conductivity_in_100_nm_grains_W_per_m_K": 2.4, "frequency_below_which_heat_is_carried_in_100_nm_grains_cm-1": {"50%": 51, "90%": 103}, "percent_of_heat_by_the_lowest_three_branches_in_100_nm_grains": 85, "lattice_thermal_diffusivity_mm2_per_s": 1.8, "isochoric_heat_capacity_MJ_per_m3_K": 1.94, "heat_carriers": {"median_free_path_nm": 39, "median_speed_km_per_s": 2.3, "median_lifetime_ps": 16, "percent_of_heat_capacity_that_carries_half_the_heat": 1.1}, "frequency_below_which_heat_is_carried_cm-1": {"50%": 45, "90%": 79}, "percent_of_heat_by_frequency_cm-1": {"0 to 20": 12, "20 to 40": 29, "40 to 60": 35, "60 to 80": 14, "80 to 100": 3, "100 to 120": 4, "over 120": 4}, "percent_of_heat_by_branch": {"1": 28, "2": 35, "3": 27, "4": 1, "5": 1, "6": 1, "7 to 39": 6}, "modes_that_carry_the_most_heat": [{"branch": 3, "at": "q = (1/9, 1/9, 1/9)", "equivalent_wavevectors": 8, "frequency_cm-1": 28, "speed_km_per_s": 4.4, "lifetime_ps": 39, "percent_of_heat": 6.7}, {"branch": 3, "at": "q = (1/3, 1/9, 1/9)", "equivalent_wavevectors": 24, "frequency_cm-1": 49, "speed_km_per_s": 3.8, "lifetime_ps": 19, "percent_of_heat": 5.3}, {"branch": 1, "at": "q = (1/3, 1/9, 1/9)", "equivalent_wavevectors": 24, "frequency_cm-1": 27, "speed_km_per_s": 2.5, "lifetime_ps": 31, "percent_of_heat": 3.8}, {"branch": 2, "at": "q = (1/9, 1/9, 1/9)", "equivalent_wavevectors": 8, "frequency_cm-1": 13, "speed_km_per_s": 2.1, "lifetime_ps": 85, "percent_of_heat": 3.3}, {"branch": 1, "at": "q = (1/9, 1/9, 1/9)", "equivalent_wavevectors": 8, "frequency_cm-1": 13, "speed_km_per_s": 2.1, "lifetime_ps": 85, "percent_of_heat": 3.3}, {"branch": 3, "at": "q = (2/9, 0, 0)", "equivalent_wavevectors": 6, "frequency_cm-1": 28, "speed_km_per_s": 3.8, "lifetime_ps": 34, "percent_of_heat": 3.2}, {"branch": 2, "at": "q = (1/3, 1/9, 1/9)", "equivalent_wavevectors": 24, "frequency_cm-1": 29, "speed_km_per_s": 2.3, "lifetime_ps": 30, "percent_of_heat": 3.0}, {"branch": 2, "at": "q = (2/9, 2/9, 0)", "equivalent_wavevectors": 12, "frequency_cm-1": 27, "speed_km_per_s": 2.6, "lifetime_ps": 41, "percent_of_heat": 2.9}], "heat_capacity_weighted_anharmonic_linewidth_percent_of_frequency": 1.9, "cubic_forces_at_classical_thermal_displacements_percent_of_harmonic": 22, "four_phonon_percent_of_heat_carrying_phonons_scattering": 6, "tunnelling_percent_of_conductivity": 4}, "ground_state": {"method": "r²SCAN", "program": "dft", "energy_above_hull_meV_per_atom": 32, "magnetic_order": "none"}, "notes_on_the_results": {"notes": ["The conductivity would be 6% higher without four-phonon scattering, and unchanged in the relaxation-time approximation.", "Our own correction for the longest sound waves, which phono3py's mesh samples poorly, gives 11% of the conductivity.", "The grains' walls are taken to scatter every phonon. The conductivity in grains includes 0.14 W/(m K) of tunnelling, which was calculated again with the walls' scattering added to the modes' widths.", "Tunnelling isn't calculated again for the mean values without four-phonon scattering and with one isotope of each element, but is held at 0.15 W/(m K).", "By the fitted force constants, the lowest optical mode at Γ is 94 cm⁻¹, with 50% of its kinetic energy on Sn and 43% on Se (25% on Se1 and 18% on Se2); and the lowest mode of the waves that double the cell, at L, is 45 cm⁻¹, moving the atoms mostly across the wavevector, with 65% of its kinetic energy on Se (33% on Se1 and 32% on Se2), 23% on Co and 12% on Sn. A mode can be low because its atoms are heavy, so these shares needn't show which atom is held most loosely.", "A separate calculation of its harmonic spectrum, by frozen waves, found no imaginary mode at its own wavevectors.", "The remaining notes are on the crystal's structure and ground state.", "At its size, the gap in r²SCAN is typically 20 to 40% too narrow, by our tests, and can be under half the real one."]}, "run_times": {"this_property": ["Drawing of randomly displaced supercells: 1 s on 4 vCPUs (AMD EPYC).", "r²SCAN single point, 64 runs: from 8 s (39 atoms, 9 k-points) to 65 s (65 atoms, 9 k-points) on 16 vCPUs, summing to 25 min.", "r²SCAN DFPT permittivity and Born charges with their ground state (13 atoms, 5×5×5 k-mesh, 7×7×7 k-mesh for the density and further k-points of its own for the field's response): 38 s on 16 vCPUs (AMD EPYC).", "phono3py and FourPhonon, phonon Boltzmann transport with three-phonon scattering and randomly sampled four-phonon processes, after a fit of force constants to given forces (13 atoms, 729 three-phonon q-points): 72 s on 16 vCPUs (AMD EPYC).", "Together these used 7.1 vCPU-hours."]}}